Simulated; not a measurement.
{"formula": "ZrSi2", "space_group": "Fddd", "property": "plasma frequency and Fermi velocity", "method": {"name": "r²SCAN", "program": "The DFT code and BoltzTraP2 26.3.1", "known_error": "In our tests on 28 metals, its plasma frequencies missed the measured ones by 13% in the median and were mostly too high, most of all in the magnets Fe and FeSn, at 1.7 and 2.6 times the measured."}, "notes": ["BoltzTraP2 interpolated the bands from 343 irreducible k-points. The sums over the Fermi surface are at 300 K, without spin–orbit coupling. The plasma frequency is Drude's, unscreened. All electrons are taken to have one mean free path λ, which isn't calculated. Correlations that make electrons heavier are left out."], "values": {"plasma_frequency_eV": 5.58, "rms_fermi_velocity_1e5_m_per_s": 7.93, "resistivity_times_mean_free_path_1e-16_ohm_m2": 13.1, "lowest_plasma_frequency_eV": 5.29, "highest_plasma_frequency_eV": 5.87, "resistivity_times_mean_free_path_along_best_axis_1e-16_ohm_m2": 11.3, "resistivity_times_mean_free_path_along_worst_axis_1e-16_ohm_m2": 15.2}, "structure": {"origin_choice": 2, "cell": {"a": 5.105, "b": 8.697, "c": 8.968}, "sites": [["Zr", "8a", 0.125, 0.125, 0.125], ["Si", "16f", 0.125, 0.4723, 0.125]], "relaxed_in": "r²SCAN", "starting_structure": "a calculated one from the Alexandria database"}, "ground_state": {"method": "r²SCAN", "program": "dft", "energy_above_hull_meV_per_atom": 131, "magnetic_order": "none"}, "notes_on_the_results": {"notes": ["The plasma frequency is 5.87 eV along a, 5.56 along b and 5.29 along c, with a root mean square of 5.58. On their own k-mesh, these sums have 0.31 states per eV and atom at the Fermi level.", "The resistivity times λ is 11.3 × 10⁻¹⁶ Ω m² along a, 13.4 along b and 15.2 along c, with a harmonic mean of 13.1.", "The remaining notes are on the crystal's structure and ground state.", "The crystal lies 131 meV per atom above another structure of this formula, a measured one (COD 1532424) in space group Cmcm."]}, "run_times": {"this_property": ["r²SCAN single point with band energies (6 atoms, 8×8×8 k-mesh, bands at 125 k-points): 9 s on 4 vCPUs (AMD EPYC).", "r²SCAN single point with band energies, 2 runs (6 atoms, 8×8×8 k-mesh): 7 s (bands at 343 k-points) and 7 s (bands at 320 k-points) on 16 vCPUs (AMD EPYC).", "BoltzTraP2, band interpolation and Boltzmann transport, 2 runs (6 atoms, 4 bands): 10 s (125 irreducible k-points) and 10 s (343 irreducible k-points) on 4 vCPUs (Intel Xeon).", "Together these used 5.7 vCPU-minutes."]}}